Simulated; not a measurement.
{"step": "WO2Cl2* + SiH3* → WO2Cl* + SiH3Cl*", "face": "tetragonal WSi₂(112)", "about": "Part of a network of reactions for the thermal atomic layer deposition of WSi2 on itself. The slab was cut from the crystal at rev-vdW-DF2's lattice (a = 3.226, c = 7.858 Å), and is 8.4 Å thick, with its lowest 57% of atoms held and Si outermost. In rev-vdW-DF2 it had the lowest surface energy of 19 endings of 9 low-index faces that aren't polar, each in its smallest cell, at chemical potentials midway between those of the film's equilibria with its two neighbouring solids. In rev-vdW-DF2's tests of this slab with Cl, CO and an adatom, a finer k-mesh than the energies' moved an energy of adsorption by up to 0.005 eV (0.3%), a wider cell (where the site was the same) by 0.04 eV (2.4%), and more held layers by 0.09 eV (5.5%), where the percentages are of those energies' mean size. Its outer atoms shift off their symmetric places, in patterns that lie within 0.02 eV a cell of one another. The film is taken to be this form of the crystal, though it may grow in another, or be amorphous.", "method": "Plane-wave PAW DFT in our DFT code. rev-vdW-DF2 made the structures and vibrations, from starts that learned potentials proposed, and r²SCAN+rVV10, optB88-vdW and RPBE are single points on those structures. optB88-vdW is close kin to rev-vdW-DF2, so their agreement shows little, and RPBE has no dispersion, so it binds large fragments too weakly. A star marks what is adsorbed. Each fragment is alone in its cell on a clean face, where a film that grows is crowded and rough. Energies are electronic, with no zero-point energy unless they say so. The slab is W24Si60, with its lowest 48 atoms held, in a cell of 1.24 nm² by 27.5 Å, with a dipole correction. Its k-mesh is 2×2 shifted for structures and 3×3 for energies, which are extrapolated from a Gaussian smearing of 0.2 eV. Each energy had a search for lower electronic states. rev-vdW-DF2's also tested for a magnet, and the other methods have spin only where it found one. Wavenumbers are with the slab held still, so by the reduced mass the stretch of a bond to one of its atoms is too low, by up to about half where that atom is much the lighter. Reactants and products are each at their lowest found, and apart, from runs that aren't among those timed here. For a metal complex that any cycle doses, a whole silane, H2, O2, O3 and N2O, that is only among the forms in which it lands from the gas. Atoms count as bonded within 1.22 times the sum of their covalent radii plus 0.1 Å, and hollows of different stacking aren't told apart.", "search": "The learned potential PET-MAD began 18 scans and 40 guesses with the bonds half made, and refined the lowest, which it also tried at 24 other places. Another learned potential climbed from 32 copies of the lowest tops. DFT tried 2 of the lowest paths, and a lower one may exist. Moves between sites and conformers are taken to be faster than the step. One calculator jumped between all these structures, which is the likely cause of any warning on its trajectory's energy.", "known_errors": ["Against 15 barriers of small molecules on Ru, Rh, Ir and NiAl, derived from measurements (three are those of functionals that match molecular beams, one of them RPBE), the mean absolute error was 0.41 eV (46% of the mean size) in rev-vdW-DF2, 0.50 (55%) in r²SCAN+rVV10, 0.35 (39%) in optB88-vdW and 0.16 (18%) in RPBE. On average rev-vdW-DF2 put the 7 from the gas 0.56 eV (77%) too low, the 5 splittings on the surface 0.29 eV (31%) too low and the 3 recombinations 0.28 eV (22%) too high. In rev-vdW-DF2, 29 differences between them of over 0.2 eV (0.87 on average) were 58% off, and 86% had the right sign. So rev-vdW-DF2 missed our pass mark (0.2 eV and 25%, with differences under 50% off and 85% right in sign). RPBE met it. Trends between faces are barely tested. No measured case had a halogen, a precursor or a large ligand, or was on Mo or a silicide.", "In all 26 whole reactions that were checked against tabulated enthalpies (of metal halides, carbonyls and RuO₄), all four methods put the way from the gaseous precursor to the film too far uphill, by a mean 1.6 to 1.9 eV a molecule (47% to 57% of the mean size). Their spread doesn't show this error, and how it's shared among the steps is unknown.", "A random 162 steps were searched again on PET-MAD alone, about three times as hard and from another seed. In rev-vdW-DF2 its top was over 0.1 eV lower (about 14% of a typical barrier) in 24, and that much higher in 11. Only 10 of the lower ones were converged saddles that lead to the products, and those were at most 0.5 eV lower.", "As a test of the program alone, VASP made r²SCAN+rVV10 single points on the same structures for 1099 steps of smaller fragments without spin. Its barriers differed from our DFT code's by a mean 0.004 eV (0.6% of their mean size), and by at most 0.03."], "outcome": "The top is a saddle that was converged on DFT's forces, with a negative curvature along its mode. DFT relaxations from its two sides gave the structures before and after it. Those could stop at 0.05 eV/Å, so either may be a shelf and no true minimum.", "top_above_the_reactants_eV": {"rev-vdW-DF2": 1.15, "r²SCAN+rVV10": 1.22, "optB88-vdW": 1.16, "RPBE": 1.2, "range": "0.07 eV, 6% of their mean size (0.07 eV without RPBE)"}, "reaction_energy_eV": {"rev-vdW-DF2": 0.43, "r²SCAN+rVV10": 0.4, "optB88-vdW": 0.49, "RPBE": 0.23, "range": "0.26 eV, 67% of their mean size (0.09 eV without RPBE)", "signs": "agree"}, "rates": {"about": "By transition-state theory, at kT/h over the highest in free energy of the top and the two sides, with no tunnelling, diffusion or count of equivalent paths. Where two fragments meet, a constant is per site, and is to be multiplied by both coverages. The adsorbate's atoms vibrate harmonically on a rigid slab, with imaginary modes and those under 50 cm⁻¹ raised to that, which understates the entropy of what is loosely bound.", "°C": [200, 300, 400], "forward": {"rev-vdW-DF2_zero_point_change_to_the_top_eV": 0.0, "rev-vdW-DF2_prefactor_over_the_top_at_300_°C_per_s": "1.0e+12", "log10_rate_constant_per_s": {"rev-vdW-DF2": [-0.2, 2.0, 3.5], "r²SCAN+rVV10": [-1.0, 1.3, 2.9], "optB88-vdW": [-0.3, 1.8, 3.4], "RPBE": [-0.8, 1.5, 3.0], "range": [0.8, 0.7, 0.6], "range_without_RPBE": [0.8, 0.7, 0.6]}}, "backward": {"rev-vdW-DF2_zero_point_change_to_the_top_eV": -0.02, "rev-vdW-DF2_prefactor_over_the_top_at_300_°C_per_s": "1.6e+11", "log10_rate_constant_per_s": {"rev-vdW-DF2": [3.8, 5.1, 6.0], "r²SCAN+rVV10": [2.7, 4.2, 5.2], "optB88-vdW": [4.3, 5.5, 6.3], "RPBE": [1.0, 2.8, 4.1], "range": [3.3, 2.7, 2.2], "range_without_RPBE": [1.6, 1.3, 1.1]}}}, "in_rev-vdW-DF2": {"apart": {"WO2Cl2*": "W to 3 Si and 1 W; O to 1 Si (×2)", "SiH3*": "Si to 1 Si", "WO2Cl*": "W to 5 Si and 2 W; O to 1 Si (×2)", "SiH3Cl*": "no bond to the slab"}, "along_the_path": {"before": {"eV_against_the_top_on_the_structures_mesh": -1.03, "parting_W1–Cl2_Å": 2.35, "forming_Cl2–Si6_Å": 3.6, "bonded": "W to 3 Si and 1 W; O to 1 Si (×2); Si to 1 Si"}, "top": {"eV_against_the_top_on_the_structures_mesh": 0.0, "parting_W1–Cl2_Å": 2.64, "forming_Cl2–Si6_Å": 2.47, "bonded": "W to 3 Si and 1 W; O to 1 Si (×2); Si to 1 Si"}, "after": {"eV_against_the_top_on_the_structures_mesh": -0.51, "parting_W1–Cl2_Å": 3.39, "forming_Cl2–Si6_Å": 2.08, "bonded": "W to 3 Si and 1 W; O to 1 Si (×2)"}}, "at_the_top": {"bonds_to_the_slab_Å": {"W1–W(s)": [2.66], "W1–Si(s)": [2.68, 2.77, 2.79], "O4–Si(s)": [1.65], "O5–Si(s)": [1.7], "Si6–Si(s)": [2.63]}, "own_bonds_Å": {"W1–Cl2": 2.64, "W1–Cl3": 2.33, "W1–O4": 1.99, "W1–O5": 1.89, "Cl2–Si6": 2.47, "Si6–H7": 1.5, "Si6–H8": 1.48, "Si6–H9": 1.49}, "bader_charge_e": -1.62, "bader_charges_e": {"W1": 1.7, "Cl2": -0.59, "Cl3": -0.48, "O4": -1.36, "O5": -1.3, "Si6": 2.3, "H7": -0.64, "H8": -0.62, "H9": -0.62}, "work_function_eV": {"clean": 4.63, "with_it": 5.39}, "d_band_centre_of_the_bonded_atoms_when_clean_eV": -0.31, "largest_move_of_a_slab_atom_Å": 0.5, "wavenumbers_cm-1": "166i 57 64 84 104 108 115 135 138 171 201 215 231 248 328 489 569 629 632 669 678 728 832 871 1992 2168 2201", "structure_Å": "W1 0.00 0.00 1.41; Cl2 0.94 -1.41 3.42; Cl3 -1.45 1.28 2.70; O4 -1.26 -1.53 1.63; O5 1.70 0.77 1.69; Si6 1.38 -3.56 2.30; H7 1.59 -2.61 1.15; H8 2.56 -3.86 3.13; H9 0.07 -4.11 2.74; W(s) 0.25 -0.53 -1.19; Si(s) -0.69 1.89 -0.36; Si(s) 2.27 0.87 0.08; Si(s) -1.46 -1.96 0.05; Si(s) 1.76 -5.12 0.22"}}, "notes": ["SiH3Cl* is taken as it lands from the gas, with no full bond from its Si to the slab. A form with one may be much lower, and may be the one in which it lands on another face."], "run_times": ["a search for a fragment's poses with the learned potential PET-MAD (89 atoms): 1,208 s on 16 vCPUs (AMD EPYC).", "a search for a step's saddles with the learned potential PET-MAD (93 atoms): 2,448 s on 16 vCPUs (AMD EPYC).", "rev-vdW-DF2 search for a saddle and its ends in our DFT code, with the learned potential PET-MAD choosing the steps, 2 runs (93 atoms): 589 to 830 s each on 16 vCPUs (AMD EPYC).", "rev-vdW-DF2 relaxation of a slab in our DFT code (84 atoms): 26 s on 16 vCPUs (AMD EPYC).", "rev-vdW-DF2 single point on a slab in our DFT code, with a search for lower electronic states, 3 runs (84 to 93 atoms): 15 to 357 s each on 16 vCPUs (AMD EPYC).", "r²SCAN+rVV10 single point on a slab in our DFT code, with a search for lower electronic states, 2 runs (84 to 93 atoms): 90 to 168 s each on 16 vCPUs (AMD EPYC).", "optB88-vdW single point on a slab in our DFT code, with a search for lower electronic states, 2 runs (84 to 93 atoms): 30 to 68 s each on 16 vCPUs (AMD EPYC).", "RPBE single point on a slab in our DFT code, with a search for lower electronic states, 2 runs (84 to 93 atoms): 39 to 40 s each on 16 vCPUs (AMD EPYC, Intel Xeon).", "searches for saddles and their ends with a learned potential, and not DFT (93 atoms): 26 s on one shared H100.", "rev-vdW-DF2 force constants of an adsorbate by finite differences in our DFT code, 2 runs (93 atoms): 410 to 452 s each on 16 vCPUs (AMD EPYC)."]}